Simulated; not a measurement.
{"formula": "TeO2", "space_group": "P4_12_12", "property": "an insulator's gap by self-consistent GW, with excitons in the screening", "method": {"name": "QSGW with the vertex, starting from the crystal as relaxed in r²SCAN", "program": "VASP 6.6.1; our DFT code", "as_run": ["QSGW with the vertex, by VASP on top of our DFT code's G₀W₀, on the structure that r²SCAN relaxed in our DFT code, without spin–orbit coupling or phonons. Starting from HSE06, the levels and orbitals are iterated in both G and the screening, first plainly and then with the attraction between electrons and holes in the screening."], "by_quantity": ["band gap, least direct gap: QSGW with the vertex"], "in_general": "Quasiparticle self-consistent GW, with a vertex that adds the attraction between electrons and holes to its screening, and so removes most of plain QSGW's excess. A like method missed measured gaps by 0.3 eV on average over 101 crystals (Großmann and colleagues, 2025). Spin–orbit coupling and phonons, which both narrow gaps, are left out. Our DFT code calculates the first step and VASP the further cycles. Our own scripts extrapolate the first step in plane waves and k-points, add the cycles' change, corrected for their coarse mesh, and interpolate onto denser bands.", "caveats": ["The vertex's step is from 8 k-points, with 36 filled bands and 34 empty ones. The numerical error is about ±0.24 eV, its largest part from the vertex's bands and cycles."]}, "notes": ["QSGW with the vertex, by VASP on top of our DFT code's G₀W₀, on the structure that r²SCAN relaxed in our DFT code, without spin–orbit coupling or phonons. Starting from HSE06, the levels and orbitals are iterated in both G and the screening, first plainly and then with the attraction between electrons and holes in the screening.", "The attraction between electrons and holes makes the electrons screen more strongly, and that is what narrows the gap.", "Spin–orbit coupling on Te can narrow the gap by tenths of an eV or more where its p or d states form a band edge, above all a degenerate one."], "values": {"band_gap_by_QSGW_with_the_vertex_in_eV": 5.16, "least_direct_gap_by_QSGW_with_the_vertex_in_eV": 5.23}, "structure": {"cell": {"a": 4.845, "c": 7.7}, "sites": [["Te", "4a", 0.0299, 0.0299, 0], ["O", "8b", 0.1392, 0.2618, 0.1841]], "relaxed_in": "r²SCAN", "starting_structure": "a measured one from the Crystallography Open Database"}, "notes_on_the_results": {"notes": ["Band gap by QSGW with the vertex: 5.16 eV, indirect, from a point near k = (0.33, 0, 0) to a point near k = (0.25, 0.25, 0). The least direct gap is 5.23 eV, at a point near k = (0.24, 0.24, 0). Other k-points, in another valley or along a flat band, lie so near an edge in energy that whether the gap is direct is too close to tell. Here k is in the reciprocal axes of the conventional cell.", "Between the two edge states HSE06 gives a gap of 4.16 eV, one step of GW from it gives 4.97, QSGW gives 5.56 and QSGW with the vertex gives 5.16."], "on_the_method": {"uncertainty_of_the_calculation": {"band gap": "0.24 eV"}}}, "run_times": {"this_calculation": ["Our DFT code, G₀W₀@HSE06 quasiparticle energies with their ground state, 2 runs (12 atoms, 466 bands, 100 eV screening cutoff): 5.0 min (16 k-points) and 7.6 min (32 k-points) on 4 vCPUs (AMD EPYC).", "Our DFT code, G₀W₀@r²SCAN quasiparticle energies with their ground state, 4 runs (12 atoms, 4 k-points): from 18 s (466 bands, 100 eV screening cutoff) to 13 min (1,777 bands, 260 eV screening cutoff) on 4 vCPUs, summing to 18 min.", "Our DFT code, r²SCAN single point with band energies (12 atoms, 75 k-points, bands at 5 k-points): 4 s on 4 vCPUs (AMD EPYC)."]}}